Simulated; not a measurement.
{"formula": "Ge2ON2", "space_group": "Cmc2_1", "property": "Bader charges", "method": {"name": "r²SCAN, with Bader's analysis of the density", "program": "our DFT code", "known_error": "In our tests on over 100 crystals, our DFT code's and VASP's mean charges of an element differed by 0.01 e in the median, and by about 0.3 e at most, in perchlorates, where our DFT code's match a calculation with all the electrons."}, "notes": ["A Bader charge is not an oxidation state: in a salt it's usually smaller, and in an alloy it also counts how the atoms share the space.", "Our own script averages the atoms' charges, and gives any maximum of the density on a bond between two like atoms of a non-metal or metalloid to those atoms.", "The remaining notes are on the crystal's structure and ground state.", "The gap in r²SCAN is typically 20 to 30% too narrow, by our tests."], "caution": "The crystal's structure or ground state is in some doubt; see the notes after the results.", "values": {"mean_charges_e": {"Ge": 2.29, "O": -1.3, "N": -1.64}, "mean_basin_volumes_Å3": {"Ge": 8.5, "O": 18.6, "N": 16.5}}, "structure": {"cell": {"a": 9.33, "b": 5.775, "c": 5.124}, "sites": [["Ge", "8b", 0.1751, 0.1542, 0], ["O", "4a", 0, 0.2404, 0.0817], ["N", "8b", 0.2083, 0.1283, 0.6508]], "relaxed_in": "r²SCAN", "starting_structure": "a measured one from the Crystallography Open Database"}, "ground_state": {"method": "r²SCAN", "program": "our DFT code", "energy_above_hull_meV_per_atom": 4, "magnetic_order": "none"}, "notes_on_the_results": {"notes": ["The remaining notes are on the crystal's structure and ground state.", "Only estimates put some other structures of this formula higher, so one may still be lower. They rest partly on a stored DFT result in VASP's r²SCAN, shifted by a fit to the scale of our DFT code's r²SCAN, and partly on structures that a learned potential relaxed, and DFT didn't."]}, "run_times": {"this_property": ["Our DFT code, r²SCAN single point with Bader charges (10 atoms, 256 k-points): 14 s on 4 vCPUs (AMD EPYC)."]}}